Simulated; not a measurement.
{"formula": "Tb", "space_group": "P6_3/mmc", "property": "relaxed structure and ground state", "method": {"name": "rVV10", "program": "VASP 6.6.1", "in_general": "The crystal is relaxed with density functional theory in VASP, a plane-wave PAW code, using rVV10, a nonlocal van der Waals functional, with spin. DFT starts from a learned potential's guess (PET-MAD or PET-OMat) where that lies near the starting structure, and from the starting structure too where the guess goes far. A few collinear magnetic orders are tried wherever a moment survives, and the relaxation keeps the starting symmetry unless such an order lowers it. All this is at 0 K, for perfectly ordered crystals, without zero-point energy, spin–orbit coupling or a Hubbard U. VASP gives the energies, forces and stresses, and our own optimiser moves the atoms and the cell, with the stress corrected for the finite cutoff.", "caveats": ["Holding 4f in the core can leave false steps in formation energy against La and Lu, which keep it in the valence. We haven't measured them in rVV10. A frozen 4f shell overstates the lanthanides' contraction. In our r²SCAN tests against measured cells, insulators' volumes were typically 2% too large with Pr or Nd and 1 to 2% too small with Dy to Tm, against 0.5% too large with Y, La or Lu.", "Our PAW files hold the 4f electrons of Tb in the core, as those of a trivalent ion, so its 4f moments and levels are left out unless a method treats that shell by name."]}, "notes": ["Tb is calculated as trivalent, with its 4f electrons held in the core, so their moment and levels are left out.", "Holding 4f in the core can leave false steps in formation energy against La and Lu, which keep it in the valence. We haven't measured them in rVV10. A frozen 4f shell overstates the lanthanides' contraction. In our r²SCAN tests against measured cells, insulators' volumes were typically 2% too large with Pr or Nd and 1 to 2% too small with Dy to Tm, against 0.5% too large with Y, La or Lu."], "structure": {"cell": {"a": 3.624, "c": 5.686}, "sites": [["Tb", "2c", "1/3", "2/3", 0.25]], "relaxed_in": "rVV10", "starting_structure": "a measured one from the Crystallography Open Database", "before_relaxation": {"space_group": "P6_3/mmc", "cell": {"a": 3.601, "c": 5.694}, "sites": [["Tb", "2c", "1/3", "2/3", 0.25]]}}, "values": {"volume_Å3_per_atom": 32.33, "density_g_per_cm3": 8.16, "formation_energy_eV_per_atom": 0.0, "band_gap_eV": 0.0, "magnetic_order_without_4f_moments": "none"}, "measured": ["Measured at an unlisted temperature: a = 3.601 Å and c = 5.694 Å (Spedding et al., Acta Crystallographica, 1956; COD 9010992). The relaxed volume is 1.1% larger."], "notes_on_the_results": {"notes": ["Relaxed Tb: space group P6_3/mmc, 2 atoms in the primitive cell, 32.33 Å³ per atom, 8.16 g/cm³", "Neighbours: Tb has 12 Tb (6 at 3.53 and 6 at 3.62 Å) [anticuboctahedron].", "Formation energy: 0.000 eV per atom, from hcp Tb (space group P6_3/mmc).", "Magnetism: no moments. No lower state came from starting with parallel or opposed spins. Tb's 4f moment is left out, since its 4f electrons are held in the core.", "Band gap (rVV10): none, so it is a metal. The density of states at the Fermi level, averaged over about 0.1 eV, is 1.91 per eV per atom."]}, "run_times": {"this_calculation": ["VASP, rVV10 single point, 7 runs (light settings): from 11 s (2 atoms, 100 k-points, spin-polarised) to 81 s (4 atoms, 378 k-points, spin-polarised) on 16 vCPUs, summing to 3.9 min.", "The learned potential PET-OMat, finite-difference Hessian to precondition DFT's relaxation, 2 runs (2 atoms): 16 s each on 4 vCPUs (Intel Xeon).", "VASP, rVV10 relaxation, 2 runs (2 atoms, 4 steps): 38 s (847 k-points) and 75 s (2,250 k-points) on 16 vCPUs.", "VASP, rVV10 single point with band energies (2 atoms, 847 k-points, bands at 174 k-points): 30 s on 16 vCPUs (AMD EPYC).", "Together these used 1.7 vCPU-hours."]}}